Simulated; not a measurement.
{"formula": "Ni4Zn3Al", "space_group": "P4/mmm", "property": "electric field gradients and quadrupole couplings", "method": {"name": "r²SCAN", "program": "our DFT code", "known_error": "In our tests on 74 crystals, 83 quadrupole couplings of various elements lay typically 10% from the measured ones, and within 25% four times in five, though small ones can be far off."}, "notes": ["The gradients are for atoms at rest. Vzz is the tensor's principal value of largest size. A coupling is the size of eQVzz/h, for the isotope's tabulated quadrupole moment Q (Stone, IAEA, INDC(NDS)-0833, 2021). A site's number counts its element's sites in the structure's order."], "caution": "Some of these results are doubtful; see the notes after them.", "values": {"sites": {"Ni1": {"Vzz_1e21_V_per_m2": 1.26, "asymmetry": 0.0, "isotope": "61Ni", "quadrupole_coupling_size_MHz": 4.93, "highest_NQR_line_MHz": 2.47}, "Ni2": {"Vzz_1e21_V_per_m2": 1.1, "asymmetry": 0.0, "isotope": "61Ni", "quadrupole_coupling_size_MHz": 4.32, "highest_NQR_line_MHz": 2.16}, "Zn1": {"Vzz_1e21_V_per_m2": -1.13, "asymmetry": 0.0, "isotope": "67Zn", "quadrupole_coupling_size_MHz": 3.34, "highest_NQR_line_MHz": 1.0}, "Zn2": {"Vzz_1e21_V_per_m2": -1.13, "asymmetry": 0.0, "isotope": "67Zn", "quadrupole_coupling_size_MHz": 3.34, "highest_NQR_line_MHz": 1.0}, "Al": {"Vzz_1e21_V_per_m2": -0.29, "asymmetry": 0.0, "Vzz_axis": "along c", "isotope": "27Al", "quadrupole_coupling_size_MHz": 1.03, "highest_NQR_line_MHz": 0.31}}}, "structure": {"cell": {"a": 2.715, "c": 12.621}, "sites": [["Ni", "2g", 0, 0, 0.1253], ["Ni", "2g", 0, 0, 0.3787], ["Zn", "1c", 0.5, 0.5, 0], ["Zn", "2h", 0.5, 0.5, 0.2499], ["Al", "1d", 0.5, 0.5, 0.5]], "relaxed_in": "r²SCAN", "starting_structure": "a calculated one from the Alexandria database"}, "ground_state": {"method": "r²SCAN", "program": "our DFT code", "energy_above_hull_meV_per_atom": 3, "magnetic_order": "none"}, "notes_on_the_results": {"notes": ["By Löwdin's projections, Al's p orbital along the axis of Vzz holds 1.02 electrons, and the two across it 0.82 each on average. These counts move charge from anions to cations, so they compare only between sites with like neighbours, and to about 0.03 electron. In our tests an imbalance of under 0.2 electron followed the gradient poorly.", "The gradient at Ni1 and Ni2 is less sure than the known error says. In our repeats of gradients over 0.3 × 10²¹ V/m² that passed our other checks, our DFT code's and VASP's sizes differed by over a quarter at 17 of 48 sites of Ni and 12 of 44 of Ir, against 4% of all others.", "At Ni1, Ni2, Zn1 and Zn2, a coarser mesh of k-points may change the gradient by up to a quarter, or by 0.04 × 10²¹ V/m² where it is small."]}, "run_times": {"this_property": ["Our DFT code, r²SCAN single point with electric field gradients (8 atoms, 4,232 k-points): 16 s on 16 vCPUs (AMD EPYC).", "Our DFT code, r²SCAN single point with electric field gradients (8 atoms, 2,028 k-points): 24 s on 4 vCPUs (AMD EPYC).", "Our DFT code, r²SCAN single point (8 atoms, 972 k-points): 25 s on 4 vCPUs (AMD EPYC).", "Together these used 7.5 vCPU-minutes."]}}